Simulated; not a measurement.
{"formula": "Na2Cd3Br8", "space_group": "C2/m", "property": "electric field gradients and quadrupole couplings", "method": {"name": "r²SCAN+rVV10", "program": "dft", "known_error": "In our tests on 74 crystals, 83 quadrupole couplings of various elements lay typically 10% from the measured ones, and within 25% four times in five, though small ones can be far off."}, "notes": ["The gradients are for atoms at rest. Vzz is the tensor's principal value of largest size. A coupling is the size of eQVzz/h, for the isotope's tabulated quadrupole moment Q (Stone, IAEA, INDC(NDS)-0833, 2021). A site's number counts its element's sites in the structure's order.", "The remaining notes are on the crystal's structure and ground state.", "The gap of a halide in r²SCAN+rVV10 is typically 25 to 35% too narrow, by our tests."], "caution": "The crystal's structure or ground state is in some doubt; see the notes after the results.", "values": {"sites": {"Na": {"Vzz_1e21_V_per_m2": 0.3, "asymmetry": 0.34, "isotope": "23Na", "quadrupole_coupling_size_MHz": 0.767, "highest_NQR_line_MHz": 0.391}, "Cd1": {"Vzz_1e21_V_per_m2": 0.96, "asymmetry": 0.77}, "Cd2": {"Vzz_1e21_V_per_m2": 1.21, "asymmetry": 0.66}, "Br1": {"Vzz_1e21_V_per_m2": -4.13, "asymmetry": 0.63, "Vzz_axis": "at 44° to its shortest bond (to Cd)", "isotope": "79Br", "quadrupole_coupling_size_MHz": 30.9, "highest_NQR_line_MHz": 16.4}, "Br2": {"Vzz_1e21_V_per_m2": -19.8, "asymmetry": 0.35, "Vzz_axis": "at 87° to its shortest bond (to Cd)", "isotope": "79Br", "quadrupole_coupling_size_MHz": 148, "highest_NQR_line_MHz": 75.5}, "Br3": {"Vzz_1e21_V_per_m2": -16.9, "asymmetry": 0.14, "Vzz_axis": "at 87° to its shortest bond (to Cd)", "isotope": "79Br", "quadrupole_coupling_size_MHz": 126, "highest_NQR_line_MHz": 63.2}}}, "structure": {"cell": {"a": 13.271, "b": 8.131, "c": 6.944, "beta": 91.53}, "sites": [["Na", "4i", 0.2743, 0, 0.9815], ["Cd", "2a", 0, 0, 0], ["Cd", "4h", 0, 0.2572, 0.5], ["Br", "4i", 0.117, 0, 0.3379], ["Br", "4i", 0.3784, 0, 0.6312], ["Br", "8j", 0.1208, 0.2348, 0.8344]], "relaxed_in": "r²SCAN+rVV10", "starting_structure": "a calculated one from the Alexandria database"}, "ground_state": {"method": "r²SCAN+rVV10", "program": "dft", "energy_above_hull_meV_per_atom": 30, "magnetic_order": "none"}, "notes_on_the_results": {"notes": ["By Löwdin's projections, Br1's p orbital along the axis of Vzz holds 1.89 electrons, and the two across it 1.87 each on average; Br2's p orbital along the axis of Vzz holds 1.97 electrons, and the two across it 1.84 each on average; Br3's p orbital along the axis of Vzz holds 1.96 electrons, and the two across it 1.86 each on average. These counts move charge from anions to cations, so they compare only between sites with like neighbours, and to about 0.03 electron. In our tests an imbalance of under 0.2 electron followed the gradient poorly.", "The remaining notes are on the crystal's structure and ground state.", "The crystal's relaxation moved far from the starting structure."]}, "run_times": {"this_property": ["r²SCAN+rVV10 single point with electric field gradients (13 atoms, 96 k-points): 13 s on 16 vCPUs (Intel Xeon).", "r²SCAN+rVV10 single point (13 atoms, 96 k-points): 9 s on 16 vCPUs (AMD EPYC).", "Together these used 5.9 vCPU-minutes."]}}